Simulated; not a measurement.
{"formula": "NH4Cl", "space_group": "P-43m", "property": "the elastic constants, and the bulk, shear and Young's moduli", "method": {"name": "small strains, starting from the crystal as relaxed in revTPSS", "program": "VASP 6.6.1", "run_in": "revTPSS", "as_run": ["VASP strained the relaxed crystal, in revTPSS."], "in_general": "The cell is strained slightly along each independent direction, its atoms are relaxed, and the elastic constants are read from the stresses, in the ground state's own method and magnetic order. The moduli are Hill's means for a dense polycrystal at 0 K. They say how a perfect crystal gives at first, and nothing of when it yields or breaks. Our DFT code, VASP or ABINIT gives the forces and stresses, and our own scripts fit the constants to them. Outside our DFT code they also relax the atoms, and they correct VASP's stress for its cutoff.", "caveats": ["The moduli of chains, molecules or separate atoms can depend strongly on how dispersion forces are treated. In our tests on seven such crystals, rVV10 multiplied r²SCAN's bulk modulus by 1.0 to 2.1, most in a noble gas and least in those with hydrogen bonds.", "At room temperature it is cubic, with its NH₄ ions in two orientations at random. This is the cubic form that it takes when cold, in which they all have the same."]}, "notes": ["VASP strained the relaxed crystal, in revTPSS.", "The moduli of chains, molecules or separate atoms can depend strongly on how dispersion forces are treated. In our tests on seven such crystals, rVV10 multiplied r²SCAN's bulk modulus by 1.0 to 2.1, most in a noble gas and least in those with hydrogen bonds."], "values": {"bulk_modulus_in_GPa": 23, "shear_modulus_in_GPa": 13, "Young's_modulus_in_GPa": 33}, "structure": {"cell": {"a": 3.864}, "sites": [["N", "1a", 0, 0, 0], ["H", "4e", 0.155, 0.155, 0.155], ["Cl", "1b", 0.5, 0.5, 0.5]], "relaxed_in": "revTPSS", "starting_structure": "a calculated one from the Materials Project"}, "notes_on_the_results": {"notes": ["Elastic constants in GPa (atoms relaxed under strains of about 1%): C₁₁ = 43.6, C₁₂ = 12.9, C₄₄ = 11.7.", "A polycrystal, by Hill's mean: bulk modulus 23.2 GPa, shear modulus 13.1 GPa, Young's modulus 33.0 GPa, Poisson's ratio 0.26."]}, "run_times": {"this_calculation": ["The learned potential PET-OMat, finite-difference Hessian to precondition DFT's relaxation, 2 runs (6 atoms): 11 to 12 s each on 4 vCPUs (AMD EPYC).", "VASP, revTPSS relaxation in a fixed cell for the elastic constants, 2 runs (6 atoms, 500 k-points, 3 steps): 60 to 84 s each on 4 vCPUs.", "Together these used 11 vCPU-minutes."]}}